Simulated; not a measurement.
{"formula": "CuTaO3", "space_group": "C2/m", "property": "surface energy and band edges", "of": {"face": "(1 1 -1)", "termination": "Cu, with O at 0.29 Å beneath it as cut"}, "method": {"name": "r²SCAN on a slab, with HSE06 for the band edges that are marked so", "program": "dft", "known_error": "In our tests on ten faces, ionisation energies were on average 0.4 eV off in HSE06 and 0.8 in r²SCAN, and up to 1.1 and 1.7 too low (MgO), and seven faces' affinities 0.3 and 0.4 eV off on average, and up to 0.9 and 1.2; the surface energy is untested."}, "notes": ["The band edges are the crystal's own, and leave out the face's states in the gap.", "The cut parts a slightly buckled plane of atoms, and a face that ends in the whole plane can have very different values.", "The cut breaks 6.7 Cu–O (1.84 to 1.87 Å) and 3.4 Ta–O (1.87 Å) bonds per nm², for the two new faces together.", "The slab is bare and stoichiometric. A learned potential (PET-OMat) chose its cut and starting positions, from which r²SCAN relaxed it, with its middle held. A reconstruction may have been missed.", "The values leave out spin–orbit coupling.", "The remaining notes are on the crystal's structure and ground state.", "r²SCAN binds monovalent Cu in oxides too weakly against divalent Cu and the metal, by about 0.1 eV for each Cu atom in our test against measurement. So it makes Cu₂O unstable against CuO and Cu, though the real one is stable.", "r²SCAN puts Cu's and Ag's filled d levels too high, so such a compound's gap is typically 0.8 to 1.5 eV too narrow, and can close."], "caution": "Some of these results are doubtful; see the notes after them.", "values": {"surface_energy_J_per_m2": 0.81, "ionisation_energy_eV": 5.8, "electron_affinity_eV": 4.01, "ionisation_energy_hse06_eV": 6.58, "electron_affinity_hse06_eV": 3.69, "gap_at_face_eV": 1.67, "filled_surface_states_above_valence_top_eV": 0.12, "tensile_surface_stress_averaged_over_directions_N_per_m": 0.1, "outer_atoms_move_out_from_slab_middle_A": {"Cu": -0.7}}, "structure": {"cell": {"a": 9.523, "b": 8.534, "c": 6.762, "beta": 90.21}, "sites": [["Cu", "4g", 0, 0.1542, 0], ["Cu", "4i", 0.2187, 0, 0.2034], ["Ta", "4h", 0, 0.2005, 0.5], ["Ta", "4i", 0.252, 0, 0.7294], ["O", "4i", 0.1287, 0, 0.4431], ["O", "4i", 0.3185, 0, 0.9793], ["O", "8j", 0.0958, 0.1631, 0.7588], ["O", "8j", 0.1312, 0.3386, 0.3915]], "relaxed_in": "r²SCAN", "starting_structure": "a calculated one from the Materials Project", "slab": {"atoms": 100, "thickness_A": 23.2, "surface_cell": {"a": 6.39, "b": 9.29, "gamma": 85.8}}}, "ground_state": {"method": "r²SCAN", "program": "dft", "energy_above_hull_meV_per_atom": 42, "magnetic_order": "none"}, "notes_on_the_results": {"notes": ["Relaxing forms new Cu–O bonds of 1.85 Å in place of severed ones.", "It moves Cu atoms by up to 2.0 Å, so the values are of a face that has rearranged, and may no longer end as it was cut.", "The surface stress isn't converged with thickness: a thinner slab gives -0.1 N/m.", "The remaining notes are on the crystal's structure and ground state.", "Learned potentials relaxed some other structures of this formula and put them higher, and DFT didn't calculate them, so one may still be lower."]}, "run_times": {"this_property": ["The learned potential PET-OMat, first guess at the structure, which DFT may not use (20 atoms): 9 s on 4 vCPUs (Intel Xeon).", "The learned potential PET-OMat, screening and relaxations of candidate slabs, 4 runs: from 3.2 min (at most 128 atoms, 1 face) to 13 min (at most 128 atoms, 14 faces) on 16 vCPUs, summing to 31 min.", "r²SCAN relaxation in a fixed cell (40 atoms, 9 k-points, cell with vacuum, 6 steps): 53 s on 4 vCPUs (AMD EPYC).", "r²SCAN relaxation in a fixed cell (60 atoms, 9 k-points, cell with vacuum, 7 steps): 5 s on one H100 GPU.", "r²SCAN relaxation in a fixed cell, 2 runs (6 k-points, cell with vacuum): 71 s (80 atoms, 8 steps) and 96 s (120 atoms, 7 steps) on 16 vCPUs.", "r²SCAN single point, 6 runs: from 12 s (20 atoms, 48 k-points) to 99 s (80 atoms, 8 k-points, cell with vacuum) on 4 vCPUs, summing to 4.4 min.", "r²SCAN single point (60 atoms, 25 k-points, cell with vacuum): 40 s on 16 vCPUs (AMD EPYC).", "r²SCAN single point (120 atoms, 8 k-points, cell with vacuum): 5 s on one H100 GPU.", "r²SCAN single point with band energies (60 atoms, 25 k-points, bands at 20 k-points, cell with vacuum): 5 s on one H100 GPU.", "r²SCAN single point with band energies (120 atoms, 8 k-points, bands at 17 k-points, cell with vacuum): 1.7 min on 16 vCPUs (AMD EPYC).", "r²SCAN single point with band energies (20 atoms, 30 k-points, bands at 1 k-point): 9 s on 4 vCPUs (AMD EPYC).", "HSE06 single point with band energies (20 atoms, 45 k-points, bands at 4 k-points): 42 s on 16 vCPUs (AMD EPYC).", "r²SCAN single point with band energies (20 atoms, 45 k-points, bands at 1 k-point): 18 s on 4 vCPUs (Intel Xeon).", "r²SCAN single point with band energies (100 atoms, 12 k-points, bands at 17 k-points, cell with vacuum): 92 s on 16 vCPUs (AMD EPYC).", "r²SCAN single point, 5 runs (cell with vacuum): from 9 s (60 atoms, 4 k-points) to 44 s (100 atoms, 12 k-points) on 16 vCPUs, summing to 1.8 min.", "HSE06 single point, 3 runs (cell with vacuum): from 43 s (40 atoms, 9 k-points) to 82 s (80 atoms, 2 k-points) on 16 vCPUs, summing to 3.0 min.", "r²SCAN relaxation in a fixed cell, 2 runs (6 k-points, cell with vacuum): 23 s (60 atoms, 7 steps) and 39 s (100 atoms, 6 steps) on 16 vCPUs (AMD EPYC).", "Together these used 12 vCPU-hours and 14 s of an H100.", "These runs were for 3 cuts of its faces together."]}}